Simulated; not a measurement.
{"formula": "Rb2CeYS4", "space_group": "P2/m", "property": "band gap", "method": {"name": "HSE06, without phonons or spin–orbit coupling", "program": "dft", "known_error": "We have no test on such magnets, and in our tests on 44 magnetic insulators of 3d metals HSE06 missed the measured gap by 0.7 eV on average."}, "notes": ["Coordinates of k are in the reciprocal axes of the conventional cell.", "The remaining notes are on the crystal's structure and ground state.", "r²SCAN leaves the 4f electron of trivalent Ce at the Fermi level, which can make an insulator a metal. A partly filled 4f shell has several states in r²SCAN, and a calculation can end in one that is up to 0.1 eV per atom above the lowest.", "r²SCAN+rVV10 can choose the wrong magnetic order, or give one to a crystal that really has none."], "caution": "The crystal's structure or ground state is in some doubt; see the notes after the results.", "structure": {"cell": {"a": 7.183, "b": 4.143, "c": 7.973, "beta": 107.42}, "sites": [["Rb", "1a", 0, 0, 0], ["Rb", "1e", 0.5, 0.5, 0], ["Ce", "1f", 0, 0.5, 0.5], ["Y", "1g", 0.5, 0, 0.5], ["S", "2m", 0.2418, 0, 0.698], ["S", "2n", 0.2767, 0.5, 0.3051]], "relaxed_in": "r²SCAN+rVV10", "starting_structure": "a calculated one from the Alexandria database"}, "values": {"band_gap_eV": 2.87, "gap_type": "direct", "valence_top_at": "zone-boundary point k = (0.5, 0.5, −0.5)", "conduction_bottom_at": "zone-boundary point k = (0.5, 0.5, −0.5)", "least_direct_gap_eV": 2.87}, "ground_state": {"method": "r²SCAN+rVV10", "program": "dft", "energy_above_hull_meV_per_atom": 7, "band_gap_eV": 0.69, "magnetic_order": "ferromagnetic", "kind_of_order_is_decided_in_this_method": false}, "notes_on_the_results": {"notes": ["Both edges belong to the majority spin.", "The valence bands are as high at the zone-boundary point k = (0, 0.5, 0), to within 0.01 eV.", "The remaining notes are on the crystal's structure and ground state.", "The magnetic order is undecided, since the lowest states are too close to rank with confidence.", "The gap depends on the order: in r²SCAN+rVV10 and on the same k-points, another state, with opposed spins and no net moment, has a gap that is 0.08 eV wider."]}, "run_times": {"this_property": ["HSE06 single point with band energies (8 atoms, 45 k-points, bands at 7 k-points, spin-polarised): 3.5 min on 16 vCPUs (AMD EPYC)."]}}